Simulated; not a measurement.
{"formula": "Tl3NpSe4", "space_group": "C2/c", "property": "electric field gradients and quadrupole couplings", "method": {"name": "r²SCAN+rVV10", "program": "dft", "known_error": "In our tests on 74 crystals, none a known magnet or with a U, 83 quadrupole couplings lay typically 10% from the measured ones, but small ones can be far off, and in four salts with nearly degenerate d orbitals Fe's Mössbauer splittings were mostly 1.6 to 3 times too large."}, "notes": ["The gradients are for atoms at rest. Vzz is the tensor's principal value of largest size. A site's number counts its element's sites in the structure's order.", "Spin–orbit coupling is left out, which can move the gradients at and beside Tl and Np. In our tests it moved some heavy elements' by next to nothing, and Bi's in Bi₂Se₃ by over half.", "We haven't compared a gradient at Tl1, Tl2, Tl3 and Tl4 with measurement, so the known error doesn't cover it.", "The gradients are those of the magnetic state, whose order, uneven filling of the orbitals or slight distortion can give a site a gradient or an asymmetry that the structure's symmetry forbids. Where it makes a site's atoms differ, the largest is given.", "The remaining notes are on the crystal's structure and ground state.", "A partly filled 5f shell has several states in r²SCAN, and a calculation can end in one that is up to 0.1 eV per atom above the lowest, with another gap and another ranking of the magnetic orders. An order of the 5f electrons can distort a crystal far more here than it really does: in our tests it strained a cubic one by 3.5%.", "The ground state's moments on neptunium are the spins alone, without the orbital moments that spin–orbit coupling brings. The real moments on neptunium, and their order, may be quite different, or they may vanish.", "r²SCAN puts the filled 5f levels of neptunium too high and the empty ones too low, so the real gap may be much wider than r²SCAN's.", "r²SCAN+rVV10 can choose the wrong magnetic order, or give one to a crystal that really has none."], "caution": "Some of these results are doubtful; see the notes after them.", "values": {"sites": {"Tl1": {"Vzz_1e21_V_per_m2": 5.1, "asymmetry": 0.57}, "Tl2": {"Vzz_1e21_V_per_m2": -22.3, "asymmetry": 0.04}, "Tl3": {"Vzz_1e21_V_per_m2": -21.5, "asymmetry": 0.05}, "Tl4": {"Vzz_1e21_V_per_m2": 10.9, "asymmetry": 0.74}, "Np1": {"Vzz_1e21_V_per_m2": null}, "Np2": {"Vzz_1e21_V_per_m2": null}, "Se1": {"Vzz_1e21_V_per_m2": 27.7, "asymmetry": 0.02, "Vzz_axis": "towards a neighbouring Tl"}, "Se2": {"Vzz_1e21_V_per_m2": -3.95, "asymmetry": 0.64, "Vzz_axis": "at 33° to its shortest bond (to Np)"}, "Se3": {"Vzz_1e21_V_per_m2": -3.13, "asymmetry": 0.92, "Vzz_axis": "at 24° to its shortest bond (to Np)"}, "Se4": {"Vzz_1e21_V_per_m2": 11.5, "asymmetry": 0.68, "Vzz_axis": "towards a neighbouring Tl"}}}, "structure": {"cell": {"a": 15.732, "b": 17.553, "c": 7.211, "beta": 107.38}, "sites": [["Tl", "4e", 0, 0.1861, 0.25], ["Tl", "4e", 0, 0.7048, 0.25], ["Tl", "8f", 0.2486, 0.1869, 0.7262], ["Tl", "8f", 0.2496, 0.4341, 0.7507], ["Np", "4e", 0, 0.4408, 0.25], ["Np", "4e", 0, 0.9363, 0.25], ["Se", "8f", 0.0977, 0.3247, 0.506], ["Se", "8f", 0.1056, 0.0487, 0.4972], ["Se", "8f", 0.1088, 0.448, 0.0023], ["Se", "8f", 0.1175, 0.1814, 0.9589]], "relaxed_in": "r²SCAN+rVV10", "starting_structure": "a calculated one from the Alexandria database"}, "ground_state": {"method": "r²SCAN+rVV10", "program": "dft", "energy_above_hull_meV_per_atom": 42, "magnetic_order": "ferromagnetic", "kind_of_order_is_decided_in_this_method": false}, "notes_on_the_results": {"notes": ["In 10²¹ V/m², Vzz comes out as −12.1 (asymmetry 0.06) at Np1 and −6.96 (asymmetry 0.01) at Np2. That isn't given as a value, since the f shell may be partly filled, and this calculation can't be relied on for which of its orbitals are filled.", "By Löwdin's projections, Se1's p orbital along the axis of Vzz holds 1.30 electrons, and the two across it 1.56 each on average; Se2's p orbital along the axis of Vzz holds 1.49 electrons, and the two across it 1.48 each on average; Se4's p orbital along the axis of Vzz holds 1.42 electrons, and the two across it 1.53 each on average. These counts move charge from anions to cations, so they compare only between sites with like neighbours, and to about 0.03 electron. In our tests such counts followed large changes of a gradient, but not always those of about 10%.", "Where the asymmetry is near 1, Vzz's sign and axis say little.", "The remaining notes are on the crystal's structure and ground state.", "The crystal's relaxation began in space group P2/c with 16 atoms in the primitive cell, and didn't keep that symmetry.", "The magnetic order is undecided, since an order that lay near or below parallel spins in rougher runs has no final run on this structure.", "The ground state's band edges weren't searched for again with spin–orbit coupling, so its gap with that may be too wide."]}, "run_times": {"this_property": ["r²SCAN+rVV10 single point with electric field gradients (32 atoms, 120 k-points, spin-polarised): 21 min on 16 vCPUs (Intel Xeon).", "r²SCAN+rVV10 single point (32 atoms, 120 k-points, spin-polarised): 19 min on 16 vCPUs (Intel Xeon).", "Together these used 11 vCPU-hours."]}}